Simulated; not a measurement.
{"formula": "BaYInO4", "space_group": "P2_1/c", "property": "electric field gradients and quadrupole couplings", "method": {"name": "r²SCAN", "program": "dft", "known_error": "In our tests on 74 crystals, 83 quadrupole couplings of various elements lay typically 10% from the measured ones, and within 25% four times in five, though small ones can be far off."}, "notes": ["The gradients are for atoms at rest. Vzz is the tensor's principal value of largest size. A coupling is the size of eQVzz/h, for the isotope's tabulated quadrupole moment Q (Stone, IAEA, INDC(NDS)-0833, 2021). A site's number counts its element's sites in the structure's order.", "Spin–orbit coupling is left out, which can move the gradients at and beside In. In our tests it moved some heavy elements' by next to nothing, and Bi's in Bi₂Se₃ by over half.", "The remaining notes are on the crystal's structure and ground state.", "The gap in r²SCAN is typically 20 to 30% too narrow, by our tests."], "values": {"sites": {"Ba": {"Vzz_1e21_V_per_m2": 13.3, "asymmetry": 0.15, "isotope": "137Ba", "quadrupole_coupling_size_MHz": 76.1, "highest_NQR_line_MHz": 38.2}, "Y": {"Vzz_1e21_V_per_m2": 7.11, "asymmetry": 0.49}, "In": {"Vzz_1e21_V_per_m2": 7.24, "asymmetry": 0.42, "Vzz_axis": "towards a neighbouring O", "isotope": "115In", "quadrupole_coupling_size_MHz": 135, "highest_NQR_line_MHz": 22.2}, "O1": {"Vzz_1e21_V_per_m2": 7.67, "asymmetry": 0.09, "isotope": "17O", "quadrupole_coupling_size_MHz": 4.75, "highest_NQR_line_MHz": 1.42}, "O2": {"Vzz_1e21_V_per_m2": 6.7, "asymmetry": 0.24, "isotope": "17O", "quadrupole_coupling_size_MHz": 4.15, "highest_NQR_line_MHz": 1.23}, "O3": {"Vzz_1e21_V_per_m2": 2.73, "asymmetry": 0.5, "isotope": "17O", "quadrupole_coupling_size_MHz": 1.69, "highest_NQR_line_MHz": 0.485}, "O4": {"Vzz_1e21_V_per_m2": 2.42, "asymmetry": 0.7, "isotope": "17O", "quadrupole_coupling_size_MHz": 1.5, "highest_NQR_line_MHz": 0.416}}}, "structure": {"cell": {"a": 8.974, "b": 5.966, "c": 8.287, "beta": 104.37}, "sites": [["Ba", "4e", 0.1497, 0.2481, 0.0376], ["Y", "4e", 0.4596, 0.744, 0.5991], ["In", "4e", 0.1747, 0.7389, 0.2951], ["O", "4e", 0.0168, 0.0113, 0.2316], ["O", "4e", 0.1991, 0.6876, 0.0521], ["O", "4e", 0.3438, 0.0274, 0.8952], ["O", "4e", 0.4109, 0.567, 0.8298]], "relaxed_in": "r²SCAN", "starting_structure": "a guess, made by putting other elements into another crystal's structure, and relaxing or resizing it with learned potentials"}, "ground_state": {"method": "r²SCAN", "program": "dft", "energy_above_hull_meV_per_atom": 0, "magnetic_order": "none"}, "notes_on_the_results": {"notes": ["By Löwdin's projections, In's p orbital along the axis of Vzz holds 0.42 electrons, and the two across it 0.43 each on average. These counts move charge from anions to cations, so they compare only between sites with like neighbours, and to about 0.03 electron. In our tests an imbalance of under 0.2 electron followed the gradient poorly."]}, "run_times": {"this_property": ["r²SCAN single point with electric field gradients (28 atoms, 100 k-points): 13 s on 16 vCPUs (AMD EPYC).", "r²SCAN single point (28 atoms, 100 k-points): 24 s on 16 vCPUs (AMD EPYC).", "Together these used 9.9 vCPU-minutes."]}}